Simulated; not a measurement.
{"material": "amorphous Al₂Sn₂O₇ on 3C-SiC", "family": "amorphous insulators on silicon, germanium and other cubic channels", "design": {"channel": "3C-SiC", "host": "Sn", "guest": "Al", "share": 0.5, "nitrogen": 0}, "what": "one periodic stack of amorphous Al₂Sn₂O₇ and 3C-SiC(001), with two interfaces", "formula": "Al16Sn16C60O76Si70", "method": "A stack is periodic, with two abrupt interfaces on 3C-SiC(001), and has no native oxide, interlayer, hydrogen or fixed charge. Both of the channel's faces end in Si. The insulator has just enough extra anions to take the electrons of the faces' cut bonds. The insulator was melted and quenched between the faces by the learned potential PET-MAD, with every mass set to 25 u, under restraints that keep the channel whole, its back bonds free of anions, the anions apart and the film unpolarised. Then r²SCAN relaxed it for up to about eight steps at one k-point, with the channel's inner planes held, and lined up the two sides by the potentials at their atoms. The insulator's edges are medians over 6 cells of the glass alone, which PET-MAD quenched and r²SCAN relaxed. They are from PBE0 with 1/ε∞ of exact exchange, in one snapshot of PET-MAD's zero-point and 300 K vibrations. The channel's edges are HSE06's at r²SCAN's lattice, with the valence edge raised as spin–orbit coupling raises r²SCAN's. The code is our DFT code, but for the channel's lattice and spin–orbit shift and the glass's ε∞, which are VASP's.", "check_against_measurements": {"summary": "This method failed its check, against internal photoemission from one group on 12 channels and photoemission from seven groups on silicon. Between channels, a change in the insulator's conduction edge over the channel's valence edge was 0.68 eV off (root mean square), where 0.5 was allowed and predicting no change gives 0.70. A change of insulator was 0.69 eV off for electrons, against 0.64, and 0.87 for holes, against 0.92. Without silica, both were about twice as far off as predicting no change. Against internal photoemission, the conduction edges of insulators other than silica lay 0.5 eV too low on silicon, on average, and 0.5 eV too high on germanium. Barriers for holes were 0.7 eV too high on average, and Al₂O₃'s and HfO₂'s on silicon 0.9 to 2.3 eV too high. Nine of the alloy channels weren't compared, SiGe among them. The channel's gap, which the barrier for electrons subtracts, is unchecked, as are the density, the permittivity and the bonds.", "properties": {}}, "caveats": ["The potential feels no long-range field, and it sets where the ions near the interface end up, and so the interface's dipole. Melting eight pairs again in r²SCAN moved their mean barriers by up to 0.7 eV, and the standard errors leave that out.", "A stack has a gap if r²SCAN gives it over 0.3 eV at its one k-point. The others are averaged in, and the mean is unsound if they are the majority.", "By our own rule, a cell is partly crystallised if its cations' strongest Bragg peak is over half a perfect crystal's. Glassy ones have 0.15 to 0.4 of it, and some lie between.", "The hybrid's gaps of these glasses can miss those of real films by about 2 eV either way. Silica's is 9.9 eV against a measured 8.9 (Afanas'ev and Stesmans, 2000)."], "this_stack": {"electron_barrier_ev": 0.572, "hole_barrier_ev": 1.545, "r2scan_gap_at_one_k_point_ev": 0.031}, "mean_of_all_stacks": {"electron_barrier_ev": -0.317, "hole_barrier_ev": 2.433, "percent_with_a_gap": 70.0}, "partly_crystallised": false, "strongest_bragg_peak_of_the_cations": 0.395, "mean_atom_of_the_channel_faces": {"bonds_to_insulator_anions": 2.0, "bonds_to_insulator_cations": 0.0, "bonds_along_the_face": 0.0, "share_with_under_four_bonds": 0.0}, "largest_force_left_ev_angstrom": 0.074, "quench_ps": 13.8, "structure_from_learned_potential": {"lattice_angstrom": [[8.708, 4.354, 0.0], [-4.354, 8.708, 0.0], [0.0, 0.0, 29.967]], "sites_fractional": [["Si", 0.98, 0.9947, 0.4329], ["Si", 0.2626, 0.0877, 0.4397], ["Si", 0.1855, 0.3944, 0.4317], ["Si", 0.4642, 0.4921, 0.442], ["Si", 0.4029, 0.8006, 0.4356], ["Si", 0.6948, 0.8981, 0.4361], ["Si", 0.6287, 0.2065, 0.4452], ["Si", 0.9114, 0.3075, 0.432], ["Si", 0.832, 0.6216, 0.4411], ["Si", 0.1178, 0.7049, 0.432], ["C", 0.2429, 0.2409, 0.3999], ["C", 0.3449, 0.9517, 0.4015], ["C", 0.4488, 0.6461, 0.4012], ["C", 0.5469, 0.3485, 0.4065], ["C", 0.6473, 0.0546, 0.4029], ["C", 0.7531, 0.7512, 0.4003], ["C", 0.8534, 0.4621, 0.401], ["C", 0.9461, 0.1503, 0.3975], ["C", 0.0494, 0.8506, 0.3975], ["C", 0.1523, 0.5501, 0.3967], ["Si", 0.0972, 0.197, 0.3622], ["Si", 0.1998, 0.9011, 0.3628], ["Si", 0.3028, 0.5994, 0.3625], ["Si", 0.3999, 0.2954, 0.366], ["Si", 0.4976, 0.004, 0.3655], ["Si", 0.6016, 0.6967, 0.3649], ["Si", 0.698, 0.4043, 0.3665], ["Si", 0.7951, 0.1007, 0.3633], ["Si", 0.8991, 0.7994, 0.3625], ["Si", 0.9998, 0.5033, 0.3624], ["C", 0.15, 0.05, 0.3269], ["C", 0.45, 0.15, 0.3269], ["C", 0.35, 0.45, 0.3269], ["C", 0.65, 0.55, 0.3269], ["C", 0.55, 0.85, 0.3269], ["C", 0.85, 0.95, 0.3269], ["C", 0.75, 0.25, 0.3269], ["C", 0.05, 0.35, 0.3269], ["C", 0.95, 0.65, 0.3269], ["C", 0.25, 0.75, 0.3269], ["Si", 0.0, 0.0, 0.2906], ["Si", 0.3, 0.1, 0.2906], ["Si", 0.2, 0.4, 0.2906], ["Si", 0.5, 0.5, 0.2906], ["Si", 0.4, 0.8, 0.2906], ["Si", 0.7, 0.9, 0.2906], ["Si", 0.6, 0.2, 0.2906], ["Si", 0.9, 0.3, 0.2906], ["Si", 0.8, 0.6, 0.2906], ["Si", 0.1, 0.7, 0.2906], ["C", 0.25, 0.25, 0.2543], ["C", 0.35, 0.95, 0.2543], ["C", 0.45, 0.65, 0.2543], ["C", 0.55, 0.35, 0.2543], ["C", 0.65, 0.05, 0.2543], ["C", 0.75, 0.75, 0.2543], ["C", 0.85, 0.45, 0.2543], ["C", 0.95, 0.15, 0.2543], ["C", 0.05, 0.85, 0.2543], ["C", 0.15, 0.55, 0.2543], ["Si", 0.1, 0.2, 0.2179], ["Si", 0.2, 0.9, 0.2179], ["Si", 0.3, 0.6, 0.2179], ["Si", 0.4, 0.3, 0.2179], ["Si", 0.5, 1.0, 0.2179], ["Si", 0.6, 0.7, 0.2179], ["Si", 0.7, 0.4, 0.2179], ["Si", 0.8, 0.1, 0.2179], ["Si", 0.9, 0.8, 0.2179], ["Si", 1.0, 0.5, 0.2179], ["C", 0.15, 0.05, 0.1816], ["C", 0.45, 0.15, 0.1816], ["C", 0.35, 0.45, 0.1816], ["C", 0.65, 0.55, 0.1816], ["C", 0.55, 0.85, 0.1816], ["C", 0.85, 0.95, 0.1816], ["C", 0.75, 0.25, 0.1816], ["C", 0.05, 0.35, 0.1816], ["C", 0.95, 0.65, 0.1816], ["C", 0.25, 0.75, 0.1816], ["Si", 0.0, 0.0, 0.1453], ["Si", 0.3, 0.1, 0.1453], ["Si", 0.2, 0.4, 0.1453], ["Si", 0.5, 0.5, 0.1453], ["Si", 0.4, 0.8, 0.1453], ["Si", 0.7, 0.9, 0.1453], ["Si", 0.6, 0.2, 0.1453], ["Si", 0.9, 0.3, 0.1453], ["Si", 0.8, 0.6, 0.1453], ["Si", 0.1, 0.7, 0.1453], ["C", 0.25, 0.25, 0.109], ["C", 0.35, 0.95, 0.109], ["C", 0.45, 0.65, 0.109], ["C", 0.55, 0.35, 0.109], ["C", 0.65, 0.05, 0.109], ["C", 0.75, 0.75, 0.109], ["C", 0.85, 0.45, 0.109], ["C", 0.95, 0.15, 0.109], ["C", 0.05, 0.85, 0.109], ["C", 0.15, 0.55, 0.109], ["Si", 0.0996, 0.2001, 0.075], ["Si", 0.1965, 0.8988, 0.071], ["Si", 0.3011, 0.6043, 0.0702], ["Si", 0.4003, 0.3036, 0.0752], ["Si", 0.4997, 0.9969, 0.0722], ["Si", 0.5994, 0.7003, 0.0689], ["Si", 0.6994, 0.4032, 0.0737], ["Si", 0.8014, 0.0974, 0.074], ["Si", 0.9004, 0.7987, 0.0694], ["Si", 0.9999, 0.5031, 0.0722], ["C", 0.1465, 0.0553, 0.0385], ["C", 0.4476, 0.1543, 0.0422], ["C", 0.3567, 0.4488, 0.0381], ["C", 0.6506, 0.5466, 0.0347], ["C", 0.5493, 0.8506, 0.0304], ["C", 0.8522, 0.9538, 0.0351], ["C", 0.7514, 0.2499, 0.042], ["C", 0.0531, 0.3484, 0.0403], ["C", 0.9493, 0.6475, 0.0318], ["C", 0.2441, 0.754, 0.0312], ["Si", 0.9982, 0.0241, 0.9992], ["Si", 0.2978, 0.1158, 0.006], ["Si", 0.2067, 0.3895, 0.0055], ["Si", 0.5067, 0.4783, 0.9973], ["Si", 0.3817, 0.8319, 0.992], ["Si", 0.7001, 0.9293, 0.9953], ["Si", 0.5987, 0.2027, 0.0087], ["Si", 0.9007, 0.298, 0.007], ["Si", 0.8019, 0.5747, 0.995], ["Si", 0.1024, 0.6712, 0.9907], ["O", 0.9741, 0.1014, 0.7596], ["O", 0.0403, 0.8733, 0.792], ["Al", 0.1093, 0.9716, 0.6282], ["Al", 0.8501, 0.5494, 0.5837], ["O", 0.3677, 0.0128, 0.8128], ["Al", 0.3129, 0.4013, 0.5787], ["O", 0.1665, 0.8259, 0.8701], ["O", 0.5895, 0.5772, 0.6526], ["O", 0.9495, 0.0585, 0.612], ["O", 0.8789, 0.8119, 0.874], ["O", 0.4291, 0.1, 0.6877], ["Sn", 0.6552, 0.2638, 0.5531], ["O", 0.5169, 0.5317, 0.4897], ["O", 0.4427, 0.2928, 0.5569], ["O", 0.8706, 0.5754, 0.6978], ["O", 0.9405, 0.1667, 0.9773], ["O", 0.315, 0.4362, 0.4612], ["O", 0.0741, 0.754, 0.712], ["O", 0.3517, 0.9914, 0.9771], ["Sn", 0.2501, 0.4473, 0.7637], ["O", 0.9963, 0.6096, 0.8262], ["O", 0.4711, 0.5479, 0.9525], ["O", 0.8573, 0.3151, 0.816], ["O", 0.1521, 0.1285, 0.8772], ["O", 0.1899, 0.3297, 0.8187], ["Al", 0.5806, 0.3387, 0.7556], ["O", 0.8577, 0.4262, 0.9779], ["Al", 0.9049, 0.7699, 0.8163], ["Al", 0.7303, 0.832, 0.7472], ["Sn", 0.4496, 0.0206, 0.75], ["O", 0.3539, 0.3683, 0.6359], ["O", 0.6982, 0.4754, 0.5586], ["O", 0.6626, 0.1878, 0.6169], ["Al", 0.0397, 0.9288, 0.7333], ["O", 0.987, 0.6591, 0.461], ["O", 0.8207, 0.6891, 0.6216], ["O", 0.8062, 0.6866, 0.7735], ["Sn", 0.024, 0.9617, 0.8918], ["Sn", 0.7408, 0.4234, 0.6767], ["O", 0.3344, 0.8016, 0.6599], ["O", 0.1133, 0.0388, 0.4618], ["O", 0.3141, 0.5555, 0.7041], ["Sn", 0.24, 0.8373, 0.8081], ["O", 0.6365, 0.0748, 0.9787], ["Al", 0.4374, 0.6558, 0.9071], ["Al", 0.6443, 0.7235, 0.62], ["O", 0.2924, 0.5778, 0.5766], ["O", 0.8938, 0.1025, 0.8646], ["Al", 0.4409, 0.4857, 0.6699], ["O", 0.2567, 0.7519, 0.4615], ["Al", 0.26, 0.7341, 0.7121], ["O", 0.7402, 0.4205, 0.7483], ["O", 0.8409, 0.9475, 0.4611], ["O", 0.0588, 0.7932, 0.6299], ["Sn", 0.3463, 0.2146, 0.8517], ["Sn", 0.1476, 0.715, 0.5742], ["Al", 0.9383, 0.7248, 0.6705], ["O", 0.086, 0.0321, 0.6865], ["Sn", 0.1082, 0.6067, 0.8836], ["O", 0.004, 0.5836, 0.5577], ["Al", 0.7359, 0.7617, 0.9091], ["O", 0.2406, 0.2632, 0.7235], ["O", 0.7543, 0.6381, 0.4868], ["O", 0.3596, 0.7707, 0.9443], ["O", 0.5824, 0.7291, 0.8836], ["O", 0.0491, 0.35, 0.4603], ["O", 0.861, 0.2443, 0.5446], ["O", 0.7658, 0.8882, 0.9492], ["O", 0.0481, 0.7044, 0.9411], ["O", 0.558, 0.3299, 0.9786], ["O", 0.2697, 0.9037, 0.7425], ["Al", 0.6249, 0.6115, 0.5256], ["O", 0.1787, 0.2764, 0.5618], ["O", 0.2643, 0.6604, 0.7751], ["O", 0.1005, 0.288, 0.6511], ["O", 0.0624, 0.9509, 0.9567], ["O", 0.0418, 0.4212, 0.9022], ["O", 0.0382, 0.4248, 0.7475], ["O", 0.182, 0.9198, 0.5685], ["O", 0.778, 0.2706, 0.46], ["O", 0.5599, 0.8594, 0.7365], ["O", 0.3417, 0.1136, 0.4852], ["O", 0.8474, 0.8865, 0.7008], ["O", 0.6345, 0.8962, 0.6439], ["Sn", 0.435, 0.9595, 0.6364], ["Sn", 0.0189, 0.2831, 0.8564], ["O", 0.8697, 0.4129, 0.6228], ["O", 0.548, 0.8486, 0.4614], ["O", 0.7741, 0.9235, 0.7963], ["O", 0.8271, 0.2205, 0.6897], ["Sn", 0.031, 0.2368, 0.7127], ["Al", 0.284, 0.2248, 0.6657], ["Al", 0.8866, 0.5275, 0.7583], ["O", 0.5881, 0.1704, 0.4961], ["O", 0.5876, 0.7272, 0.5665], ["O", 0.2518, 0.2521, 0.9779], ["O", 0.7528, 0.6351, 0.9497], ["Sn", 0.7774, 0.0516, 0.6502], ["O", 0.4715, 0.0019, 0.5735], ["O", 0.6118, 0.1611, 0.7712], ["O", 0.3061, 0.59, 0.8732], ["Sn", 0.9911, 0.2618, 0.5937], ["Sn", 0.3181, 0.1101, 0.5504], ["Sn", 0.8073, 0.1219, 0.8004], ["O", 0.169, 0.5224, 0.9775], ["O", 0.4354, 0.3848, 0.7846], ["O", 0.5472, 0.3616, 0.6976], ["O", 0.2602, 0.0889, 0.6236]]}, "structure_after_r2scan": {"lattice_angstrom": [[8.708, 4.354, 0.0], [-4.354, 8.708, 0.0], [0.0, 0.0, 29.967]], "sites_fractional": [["Si", 0.9833, 0.9954, 0.4328], ["Si", 0.2671, 0.086, 0.439], ["Si", 0.1869, 0.3957, 0.4316], ["Si", 0.4696, 0.4845, 0.4412], ["Si", 0.4035, 0.7992, 0.4345], ["Si", 0.6964, 0.8976, 0.4358], ["Si", 0.6314, 0.1999, 0.4443], ["Si", 0.9111, 0.3083, 0.4319], ["Si", 0.8311, 0.6205, 0.4404], ["Si", 0.1172, 0.7048, 0.4315], ["C", 0.2445, 0.2411, 0.4002], ["C", 0.346, 0.9505, 0.4005], ["C", 0.4514, 0.6429, 0.4016], ["C", 0.5471, 0.3431, 0.4053], ["C", 0.6493, 0.0527, 0.4017], ["C", 0.7539, 0.7505, 0.3999], ["C", 0.853, 0.4621, 0.4005], ["C", 0.9465, 0.1508, 0.3977], ["C", 0.0503, 0.851, 0.3973], ["C", 0.1522, 0.5503, 0.3965], ["Si", 0.0979, 0.1971, 0.3625], ["Si", 0.2001, 0.9011, 0.3626], ["Si", 0.3033, 0.5987, 0.3628], ["Si", 0.3997, 0.2949, 0.3657], ["Si", 0.4984, 0.0032, 0.3651], ["Si", 0.6021, 0.6964, 0.365], ["Si", 0.6983, 0.4025, 0.3664], ["Si", 0.7965, 0.1006, 0.3632], ["Si", 0.9, 0.7994, 0.3626], ["Si", 0.9999, 0.5036, 0.3624], ["C", 0.15, 0.05, 0.3269], ["C", 0.45, 0.15, 0.3269], ["C", 0.35, 0.45, 0.3269], ["C", 0.65, 0.55, 0.3269], ["C", 0.55, 0.85, 0.3269], ["C", 0.85, 0.95, 0.3269], ["C", 0.75, 0.25, 0.3269], ["C", 0.05, 0.35, 0.3269], ["C", 0.95, 0.65, 0.3269], ["C", 0.25, 0.75, 0.3269], ["Si", 0.0, 0.0, 0.2906], ["Si", 0.3, 0.1, 0.2906], ["Si", 0.2, 0.4, 0.2906], ["Si", 0.5, 0.5, 0.2906], ["Si", 0.4, 0.8, 0.2906], ["Si", 0.7, 0.9, 0.2906], ["Si", 0.6, 0.2, 0.2906], ["Si", 0.9, 0.3, 0.2906], ["Si", 0.8, 0.6, 0.2906], ["Si", 0.1, 0.7, 0.2906], ["C", 0.25, 0.25, 0.2543], ["C", 0.35, 0.95, 0.2543], ["C", 0.45, 0.65, 0.2543], ["C", 0.55, 0.35, 0.2543], ["C", 0.65, 0.05, 0.2543], ["C", 0.75, 0.75, 0.2543], ["C", 0.85, 0.45, 0.2543], ["C", 0.95, 0.15, 0.2543], ["C", 0.05, 0.85, 0.2543], ["C", 0.15, 0.55, 0.2543], ["Si", 0.1, 0.2, 0.2179], ["Si", 0.2, 0.9, 0.2179], ["Si", 0.3, 0.6, 0.2179], ["Si", 0.4, 0.3, 0.2179], ["Si", 0.5, 1.0, 0.2179], ["Si", 0.6, 0.7, 0.2179], ["Si", 0.7, 0.4, 0.2179], ["Si", 0.8, 0.1, 0.2179], ["Si", 0.9, 0.8, 0.2179], ["Si", 1.0, 0.5, 0.2179], ["C", 0.15, 0.05, 0.1816], ["C", 0.45, 0.15, 0.1816], ["C", 0.35, 0.45, 0.1816], ["C", 0.65, 0.55, 0.1816], ["C", 0.55, 0.85, 0.1816], ["C", 0.85, 0.95, 0.1816], ["C", 0.75, 0.25, 0.1816], ["C", 0.05, 0.35, 0.1816], ["C", 0.95, 0.65, 0.1816], ["C", 0.25, 0.75, 0.1816], ["Si", 0.0, 0.0, 0.1453], ["Si", 0.3, 0.1, 0.1453], ["Si", 0.2, 0.4, 0.1453], ["Si", 0.5, 0.5, 0.1453], ["Si", 0.4, 0.8, 0.1453], ["Si", 0.7, 0.9, 0.1453], ["Si", 0.6, 0.2, 0.1453], ["Si", 0.9, 0.3, 0.1453], ["Si", 0.8, 0.6, 0.1453], ["Si", 0.1, 0.7, 0.1453], ["C", 0.25, 0.25, 0.109], ["C", 0.35, 0.95, 0.109], ["C", 0.45, 0.65, 0.109], ["C", 0.55, 0.35, 0.109], ["C", 0.65, 0.05, 0.109], ["C", 0.75, 0.75, 0.109], ["C", 0.85, 0.45, 0.109], ["C", 0.95, 0.15, 0.109], ["C", 0.05, 0.85, 0.109], ["C", 0.15, 0.55, 0.109], ["Si", 0.0997, 0.2001, 0.0749], ["Si", 0.1979, 0.8991, 0.0706], ["Si", 0.3022, 0.6022, 0.0698], ["Si", 0.4011, 0.3022, 0.0747], ["Si", 0.5004, 0.998, 0.0721], ["Si", 0.5996, 0.7004, 0.0685], ["Si", 0.6989, 0.402, 0.073], ["Si", 0.801, 0.0977, 0.0737], ["Si", 0.8999, 0.7991, 0.0694], ["Si", 0.0001, 0.5014, 0.0721], ["C", 0.1468, 0.0554, 0.0385], ["C", 0.4483, 0.1534, 0.0408], ["C", 0.3567, 0.447, 0.0371], ["C", 0.6475, 0.5459, 0.0332], ["C", 0.5517, 0.8529, 0.0311], ["C", 0.8515, 0.9532, 0.0344], ["C", 0.7518, 0.2492, 0.0408], ["C", 0.053, 0.3476, 0.0397], ["C", 0.9483, 0.6469, 0.0319], ["C", 0.2473, 0.7525, 0.0299], ["Si", 0.9987, 0.0236, 0.9998], ["Si", 0.297, 0.1141, 0.0054], ["Si", 0.206, 0.3873, 0.0047], ["Si", 0.5026, 0.4747, 0.9946], ["Si", 0.3924, 0.8335, 0.9921], ["Si", 0.7021, 0.9277, 0.9936], ["Si", 0.6001, 0.2007, 0.0074], ["Si", 0.9016, 0.2963, 0.0059], ["Si", 0.801, 0.5721, 0.9945], ["Si", 0.1021, 0.6706, 0.9921], ["O", 0.013, 0.0638, 0.7598], ["O", 0.081, 0.8352, 0.7936], ["Al", 0.1364, 0.932, 0.6276], ["Al", 0.8783, 0.5132, 0.5813], ["O", 0.3915, 0.9665, 0.814], ["Al", 0.3372, 0.3622, 0.5792], ["O", 0.1831, 0.815, 0.8752], ["O", 0.6182, 0.5315, 0.6514], ["O", 0.9766, 0.0178, 0.6114], ["O", 0.8926, 0.7942, 0.8725], ["O", 0.4536, 0.0544, 0.6876], ["Sn", 0.6826, 0.2279, 0.5511], ["O", 0.5369, 0.4935, 0.4887], ["O", 0.4698, 0.2579, 0.5568], ["O", 0.8994, 0.5355, 0.6934], ["O", 0.9431, 0.165, 0.9762], ["O", 0.3164, 0.4413, 0.4604], ["O", 0.1021, 0.7189, 0.7111], ["O", 0.3443, 0.987, 0.976], ["Sn", 0.2807, 0.4064, 0.7624], ["O", 0.0312, 0.5903, 0.8314], ["O", 0.4525, 0.5286, 0.9478], ["O", 0.8936, 0.2856, 0.8118], ["O", 0.1701, 0.1052, 0.879], ["O", 0.2201, 0.2917, 0.818], ["Al", 0.6103, 0.2966, 0.7538], ["O", 0.8617, 0.426, 0.9766], ["Al", 0.9353, 0.742, 0.8159], ["Al", 0.7649, 0.7957, 0.7448], ["Sn", 0.4763, 0.9757, 0.7506], ["O", 0.3794, 0.3249, 0.6357], ["O", 0.7294, 0.4403, 0.554], ["O", 0.6949, 0.1489, 0.6146], ["Al", 0.105, 0.8931, 0.7364], ["O", 0.9856, 0.6593, 0.46], ["O", 0.8449, 0.6522, 0.6184], ["O", 0.8478, 0.6517, 0.771], ["Sn", 0.0352, 0.9403, 0.8939], ["Sn", 0.7682, 0.38, 0.6739], ["O", 0.362, 0.7597, 0.6594], ["O", 0.1178, 0.0391, 0.461], ["O", 0.3429, 0.5135, 0.7025], ["Sn", 0.2707, 0.7746, 0.8156], ["O", 0.6376, 0.0728, 0.977], ["Al", 0.4622, 0.6512, 0.9053], ["Al", 0.6676, 0.6815, 0.6196], ["O", 0.3141, 0.5374, 0.5761], ["O", 0.9136, 0.0816, 0.8641], ["Al", 0.4697, 0.4406, 0.6693], ["O", 0.2574, 0.7513, 0.4602], ["Al", 0.288, 0.6909, 0.7116], ["O", 0.7675, 0.3831, 0.7451], ["O", 0.8433, 0.9468, 0.4599], ["O", 0.0856, 0.754, 0.6285], ["Sn", 0.3613, 0.1595, 0.8519], ["Sn", 0.1729, 0.6772, 0.5728], ["Al", 0.9638, 0.6921, 0.6694], ["O", 0.12, 0.9923, 0.6862], ["Sn", 0.1272, 0.5916, 0.8892], ["O", 0.029, 0.5504, 0.5538], ["Al", 0.7463, 0.754, 0.9068], ["O", 0.2685, 0.2233, 0.7227], ["O", 0.7517, 0.6375, 0.4858], ["O", 0.4179, 0.7762, 0.9441], ["O", 0.6032, 0.71, 0.8766], ["O", 0.0495, 0.3512, 0.4594], ["O", 0.8871, 0.2015, 0.5423], ["O", 0.7632, 0.8833, 0.9467], ["O", 0.052, 0.7005, 0.9411], ["O", 0.5623, 0.3283, 0.9769], ["O", 0.298, 0.8601, 0.7435], ["Al", 0.6391, 0.5765, 0.5257], ["O", 0.2034, 0.2387, 0.5614], ["O", 0.2933, 0.6176, 0.7731], ["O", 0.1253, 0.2464, 0.6501], ["O", 0.0609, 0.9419, 0.9587], ["O", 0.0801, 0.3973, 0.9023], ["O", 0.0674, 0.3902, 0.7456], ["O", 0.2068, 0.8803, 0.5667], ["O", 0.7755, 0.2756, 0.4597], ["O", 0.5917, 0.819, 0.7369], ["O", 0.3532, 0.1031, 0.4838], ["O", 0.864, 0.8442, 0.6946], ["O", 0.6567, 0.8573, 0.6403], ["Sn", 0.4587, 0.9176, 0.6344], ["Sn", 0.0456, 0.2629, 0.8558], ["O", 0.896, 0.3736, 0.6194], ["O", 0.5484, 0.8477, 0.4596], ["O", 0.8138, 0.8899, 0.7927], ["O", 0.8559, 0.1787, 0.6881], ["Sn", 0.0588, 0.1984, 0.7121], ["Al", 0.3096, 0.1807, 0.6654], ["Al", 0.9131, 0.4907, 0.7525], ["O", 0.6072, 0.1387, 0.4942], ["O", 0.5935, 0.6818, 0.5685], ["O", 0.2515, 0.2502, 0.9769], ["O", 0.7491, 0.6312, 0.949], ["Sn", 0.8031, 0.0084, 0.6491], ["O", 0.4957, 0.9638, 0.5712], ["O", 0.644, 0.1201, 0.77], ["O", 0.3259, 0.6104, 0.8668], ["Sn", 0.0155, 0.2195, 0.5924], ["Sn", 0.3453, 0.0763, 0.549], ["Sn", 0.8415, 0.089, 0.7989], ["O", 0.1688, 0.5219, 0.9768], ["O", 0.4664, 0.3457, 0.7827], ["O", 0.5763, 0.3145, 0.6955], ["O", 0.2876, 0.0487, 0.6221]]}, "definitions": "The barrier for holes is the channel's valence edge less the insulator's, and that for electrons is the insulator's conduction edge less the channel's. By our own rule, the glass's valence edge passes over one filled level for every 20 anions, which in oxides usually puts it 0.2 to 0.7 eV under the highest, and with nitrogen can put it further. Its conduction edge passes over up to as many empty levels that are spread over fewer than ten atoms.", "run_times": ["r²SCAN and HSE06 on the channel's crystal in our DFT code (8 atoms): 9 s on 16 vCPUs (AMD EPYC).", "melt, quench and vibrations of the glass with PET-MAD, 6 runs (121 atoms): 2,527 to 3,013 s each on 4 vCPUs (AMD EPYC).", "r²SCAN relaxation of the glass in our DFT code, 6 runs (121 atoms): 102 to 208 s each on 16 vCPUs (AMD EPYC, Intel Xeon).", "levels of the glass in our DFT code, once with HSE06 and twice with dielectric-dependent PBE0, 6 runs (121 atoms): 276 to 430 s each on 16 vCPUs (AMD EPYC, Intel Xeon).", "melt and quench of the insulator on the channel with PET-MAD, 10 runs (238 atoms): 495 to 1,336 s each on 16 vCPUs (AMD EPYC, Intel Xeon).", "r²SCAN relaxation of the stack in our DFT code, 10 runs (238 atoms): 74 to 360 s each on 16 vCPUs (AMD EPYC, Intel Xeon)."]}